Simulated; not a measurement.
{"formula": "CaV2Ir2", "space_group": "I4/mmm", "property": "magnetic moments under pressure", "method": {"name": "r²SCAN, from cells of slightly less and more volume with the shape and atoms relaxed, at 0 K", "program": "dft", "known_error": "In our tests of r²SCAN on three strongly magnetic metals, the net moment's fall with pressure was within 12% of the measured one in two of them, but three times too small in YFe₂, and in 29 crystals whose d ln m/d ln V was 1 or more, another meta-GGA found no magnetic order in half, and typically differed by a factor of two in the rest."}, "notes": ["The values leave out spin–orbit coupling."], "caution": "The crystal's structure or ground state is in some doubt; see the notes after the results.", "structure": {"cell": {"a": 4.239, "c": 10.127}, "sites": [["Ca", "2a", 0, 0, 0], ["V", "4d", 0, 0.5, 0.25], ["Ir", "4e", 0, 0, 0.3724]], "relaxed_in": "r²SCAN", "starting_structure": "a calculated one from the Alexandria database"}, "values": {"log_moment_slope_with_log_volume": 4.02, "hydrostatic_bulk_modulus_GPa": 147}, "ground_state": {"method": "r²SCAN", "program": "dft", "energy_above_hull_meV_per_atom": 42, "magnetic_order": "antiferromagnetic"}, "notes_on_the_results": {"notes": ["With 2% less and more volume (steps of 0.02 in ln V), and the shape and atoms relaxed, in the same magnetic order, the pressure changes by +3.07 and −2.80 GPa, which is a bulk modulus of 147 GPa. Each 1% of volume changes a by 0.35% and c by 0.29%.", "The integral of the spin density's size, which is 0.53 μB per atom, changes by −8.34% when squeezed and by +7.73% when stretched, so d ln m/d ln V is 4.02.", "The remaining notes are on the crystal's structure and ground state.", "Only some starts reach its moments, and DFT often gives such a metal moments that the real one lacks, so this one's may not be real."]}, "run_times": {"this_property": ["r²SCAN relaxation in a fixed cell, 5 runs (5 atoms, 972 k-points, spin-polarised): from 8 s (1 step) to 31 s (3 steps) on 16 vCPUs, summing to 85 s."]}}